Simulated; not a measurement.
{"formula": "Ba4MgAg3", "space_group": "Pmm2", "property": "Bader charges", "method": {"name": "r²SCAN, with Bader's analysis of the density", "program": "our DFT code", "known_error": "In our tests on over 100 crystals, our DFT code's and VASP's mean charges of an element differed by 0.01 e in the median, and by about 0.3 e at most, in perchlorates, where our DFT code's match a calculation with all the electrons."}, "notes": ["Sites are numbered by element in the order of the structure's list, and are given only where an element's atoms differ by 0.05 e or more.", "A Bader charge is not an oxidation state: in a salt it's usually smaller, and in an alloy it also counts how the atoms share the space.", "Our own script averages the atoms' charges, and gives any maximum of the density on a bond between two like atoms of a non-metal or metalloid to those atoms.", "Electrons between the atoms, as in an electride, count as an atom's unless the density has a maximum there."], "structure": {"cell": {"a": 4.802, "b": 4.987, "c": 12.849}, "sites": [["Ba", "1a", 0, 0, 0], ["Ba", "1b", 0, 0.5, 0.2633], ["Ba", "1c", 0.5, 0, 0.478], ["Ba", "1d", 0.5, 0.5, 0.7769], ["Mg", "1a", 0, 0, 0.687], ["Ag", "1b", 0, 0.5, 0.5686], ["Ag", "1c", 0.5, 0, 0.1941], ["Ag", "1d", 0.5, 0.5, 0.07]], "relaxed_in": "r²SCAN", "starting_structure": "a calculated one from the Alexandria database"}, "values": {"mean_charges_e": {"Ba": 1.04, "Mg": -0.14, "Ag": -1.34}, "charges_of_unlike_sites_e": {"Ba1": 1.06, "Ba2": 1.08, "Ba3": 1.05, "Ba4": 0.97, "Ag1": -1.81, "Ag2": -1.11, "Ag3": -1.09}, "mean_basin_volumes_Å3": {"Ba": 36.2, "Mg": 34.4, "Ag": 42.9}}, "ground_state": {"method": "r²SCAN", "program": "our DFT code", "energy_above_hull_meV_per_atom": 28, "magnetic_order": "none"}, "run_times": {"this_property": ["Our DFT code, r²SCAN single point with Bader charges (8 atoms, 288 k-points): 37 s on 4 vCPUs (AMD EPYC)."]}}